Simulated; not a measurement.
{"formula": "CeVO4Cl", "space_group": "C2/m", "property": "band gap", "method": {"name": "HSE06, without phonons or spin–orbit coupling, but for the values that name the coupling", "program": "dft", "known_error": "In our three tests on gaps that end in an empty f level, HSE06 without spin–orbit coupling lay 0 to 1.1 eV above the measured optical gap."}, "notes": ["The change that spin–orbit coupling makes to the gap is from HSE06 made self-consistent with it.", "Coordinates of k are in the reciprocal axes of the conventional cell."], "structure": {"cell": {"a": 10.136, "b": 7.108, "c": 6.718, "beta": 106.1}, "sites": [["Ce", "4i", 0.2341, 0, 0.1277], ["V", "4i", 0.3628, 0, 0.7291], ["O", "4i", 0.2851, 0, 0.4725], ["O", "4i", 0.4654, 0, 0.2243], ["O", "8j", 0.1917, 0.3145, 0.1453], ["Cl", "4i", 0.0165, 0, 0.7661]], "relaxed_in": "r²SCAN", "starting_structure": "a calculated one from the Alexandria database"}, "values": {"band_gap_eV": 2.43, "gap_type": "indirect, but nearly direct", "valence_top_at": "Γ", "conduction_bottom_at": "zone-boundary point k = (0, 0, 0.5)", "least_direct_gap_eV": 2.45, "least_direct_gap_at": "Γ", "band_gap_with_spin_orbit_eV": 2.33, "gap_type_with_spin_orbit": "indirect", "least_direct_gap_with_spin_orbit_eV": 2.39}, "ground_state": {"method": "r²SCAN", "program": "dft", "energy_above_hull_meV_per_atom": 0, "band_gap_eV": 1.37, "magnetic_order": "none"}, "run_times": {"this_property": ["HSE06 single point with band energies, 2 runs (14 atoms): 1.8 min (30 k-points, bands at 7 k-points) and 3.8 min (75 k-points, bands at 8 k-points) on 16 vCPUs (AMD EPYC).", "r²SCAN+SOC single point with band energies (14 atoms, 24 k-points, with a search for the band edges over many further k-points): 10 s on 16 vCPUs (Intel Xeon).", "HSE06+SOC single point with band energies (14 atoms, 30 k-points, bands at 1 k-point): 8.3 min on 16 vCPUs (AMD EPYC).", "Together these used 3.8 vCPU-hours."]}}